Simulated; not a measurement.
{"formula": "CaCl2", "space_group": "Pbcn", "property": "effective masses", "method": {"name": "r²SCAN+rVV10 without spin–orbit coupling or phonons, as the bare bands' conductivity masses, averaged over each edge's carriers at 300 K", "program": "The DFT code and BoltzTraP2 26.3.1", "known_error": "We have no test on bands as narrow as its holes', whose masses depend strongly on the functional, and whose real carriers often hop as small polarons, while in our tests the electrons' masses of 12 semiconductors were 8% off HSE06's."}, "notes": ["A carrier's mass is the harmonic mean over directions.", "The distance to the next band is the least at one k-point, among the states within 0.1 eV of the edge.", "Coordinates of k are in the reciprocal axes of the conventional cell.", "The remaining notes are on the crystal's structure and ground state.", "A real form can lie above another if it is made at high pressure or temperature. DFT can also misrank two forms, as r²SCAN puts rutile above anatase, and hcp Co above bcc.", "The gap of a halide in r²SCAN+rVV10 is typically 25 to 35% too narrow, by our tests."], "caution": "Some of these results are doubtful; see the notes after them.", "values": {"electron_mass_mₑ": 1.0, "electron_masses_by_direction_mₑ": {"along c": 0.72, "along b": 1.2, "along a": 1.4}, "electron_density_of_states_mass_mₑ": 1.7, "effective_density_of_conduction_states_at_300_K_per_cm3": 5.4e+19, "conduction_bottom_at": "near k = (0, 0, 0.44)", "distance_to_the_next_conduction_band_eV": 0.0, "hole_mass_mₑ": 3.7, "hole_masses_by_direction_mₑ": {"along a": 1.8, "along c": 7.3, "along b": 8.6}, "hole_density_of_states_mass_mₑ": 4.7, "effective_density_of_valence_states_at_300_K_per_cm3": 2.5e+20, "valence_top_at": "Γ", "distance_to_the_next_valence_band_eV": 0.0}, "structure": {"cell": {"a": 6.232, "b": 7.613, "c": 6.883}, "sites": [["Ca", "4c", 0, 0.1523, 0.25], ["Cl", "8d", 0.2408, 0.107, 0.5772]], "relaxed_in": "r²SCAN+rVV10", "starting_structure": "a calculated one from the Materials Project"}, "ground_state": {"method": "r²SCAN+rVV10", "program": "dft", "energy_above_hull_meV_per_atom": 8, "magnetic_order": "none"}, "notes_on_the_results": {"notes": ["HSE06 puts the conduction bottom at Γ, so the electrons' masses may differ from these.", "The remaining notes are on the crystal's structure and ground state.", "The crystal lies 8 meV per atom above another structure of this formula, one built by analogy in space group Pbca."]}, "run_times": {"this_property": ["r²SCAN+rVV10 single point with band energies, 6 runs (12 atoms, 36 k-points): from 7 s (bands at 39 k-points) to 20 s (bands at 320 k-points) on 16 vCPUs (AMD EPYC), summing to 75 s.", "BoltzTraP2, band interpolation and Boltzmann transport (12 atoms, 10 bands, 597 irreducible k-points): 16 s on 4 vCPUs (AMD EPYC).", "Together these used 21 vCPU-minutes."]}}